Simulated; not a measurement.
{"formula": "Se2S", "space_group": "C2", "property": "doping limits", "method": {"name": "r²SCAN+rVV10 supercells of the charged native defects, at one k-point, corrected for their size, and set against HSE06's band edges", "program": "VASP 6.6.1, with our DFT code for the band edges and the permittivity, and pydefect 0.10.1 for the correction", "known_error": "Where two crystals' limits differed by 0.75 eV or more, the one with the lower value had reached the higher measured carrier density in 26 of 26 p-type pairs, mostly against three oxides, and 36 of 47 n-type ones, and in wide gaps the limits can be too hopeful by 0.7 eV or more."}, "notes": ["A limit is the Fermi level at which the first of these native defects costs nothing, and says nothing of whether a dopant dissolves or is shallow.", "The remaining notes are on the crystal's structure and ground state.", "The gap in r²SCAN+rVV10 is typically 20 to 30% too narrow, by our tests."], "values": {"host_band_gap_eV": 2.05, "p_type_limit_above_valence_band_eV": -0.58, "n_type_limit_below_conduction_band_eV": null, "growth_for_these_limits": "the only one that competing phases leave"}, "structure": {"cell": {"a": 7.288, "b": 4.448, "c": 4.824, "beta": 90.69}, "sites": [["Se", "4c", 0.1148, 0, 0.3256], ["S", "2a", 0, 0.6933, 0]], "relaxed_in": "r²SCAN+rVV10", "starting_structure": "a calculated one from the Alexandria database"}, "ground_state": {"method": "r²SCAN+rVV10", "program": "our DFT code", "energy_above_hull_meV_per_atom": 35, "magnetic_order": "none"}, "notes_on_the_results": {"notes": ["The limits are from vacancies of Se and S; interstitial Se and S; the antisites Se on S and S on Se. Net charges are in brackets, with any spin. The elements' usual charges are no guide here, so each is taken with its electrons paired at growing charges of both signs, up to one that is too great for it, and beyond 4 only as far as its ions' full charges lead. Unpaired electrons are tried where one of those states has a level for them. A listed state needn't be the defect's stable one anywhere in the gap, and at a high charge may include carriers that the host traps beside it. A defect that rebuilds its bonds in a way that wasn't calculated may cost less, which would make a limit too hopeful. The supercell has 48 atoms, and its images lie 11.5 Å apart. There, at one mean-value k-point, away from Γ, VASP relaxed 74 defect structures with PBEsol, and then, with r²SCAN+rVV10, each defect's best at each charge that it held. A relaxation stops, often at its first step in the second functional, once it is predicted to gain under 4 meV more in the first or 8 meV in the second, and that gain is counted. One that runs out of steps may have up to 50 meV left. The size correction (after Kumagai and Oba) uses a static permittivity of 6.5 to 12.2 by axis.", "Aligned by the mean electrostatic potential, HSE06's valence-band top lies 0.25 eV below r²SCAN+rVV10's, and its conduction-band bottom 0.33 eV above r²SCAN+rVV10's, whose gap is 1.46 eV with the supercell's settings. The chemical potentials are bounded by the crystal's competing phases, calculated in our DFT code with r²SCAN+rVV10 at 0 K. Any lower form of its own formula is ignored. These energies put the crystal 35 meV per atom above its competing phases of other formulas, so it is taken as level with them, which narrows the chemical potentials' range or fixes them.", "p-type limit: −0.58 eV, counted from the valence-band top into the gap, and so inside the band. Only with the Fermi level there would the S vacancy (2+) cost nothing. This is with chemical potentials, counted from the elements at 0 K, of 0.00 eV for Se and 0.00 eV for S, in equilibrium with elemental S and elemental Se.", "In that growth, with the Fermi level at the valence-band top, the formation energies, in the order in which the donors would pin it, are 1.17 eV for the S vacancy (2+), 1.38 eV for the Se vacancy (2+), 1.44 eV for interstitial Se (2+), 0.91 eV for interstitial Se (+, spin 1/2), 0.96 eV for the S vacancy (+, spin 1/2) and 1.12 eV for the Se vacancy (+, spin 1/2). Where a defect costs more at a greater charge, by these energies it never takes that charge with the Fermi level in the gap. Around the S vacancy (2+), its 2 nearest Se (at first 2.24 Å away) move about 0.85 Å outwards, and 4 atoms have between them formed 2 Se–Se bonds of 2.49 to 2.56 Å.", "n-type limit: not settled, since the whole cell rearranged around the Se vacancy (4−), the Se vacancy (6−), the S vacancy (4−), interstitial Se (2−), interstitial Se (4−) and interstitial S (4−), which might pin first. The structures that did settle put it at 0.30 eV or more, counted from the conduction-band bottom into the gap. With the Fermi level at that value, the Se vacancy (2−) costs nothing. This is in the same growth.", "In that growth, with the Fermi level at the conduction-band bottom, the formation energies, in the order in which the acceptors would pin it, are −0.60 eV for the Se vacancy (2−), −0.37 eV for the S vacancy (2−), 0.03 eV for the S vacancy (−, spin 1/2), 0.10 eV for the Se vacancy (−, spin 1/2), 0.39 eV for interstitial S (2−) and 1.07 eV for interstitial S (−, spin 1/2). Around the Se vacancy (2−), its nearest S (at first 2.24 Å away) moves by under 0.05 Å on average, and its nearest Se (at first 2.39 Å away) moves about 0.1 Å inwards, and two Se have formed a bond of 2.67 Å.", "The Se vacancy (4+), the Se vacancy (3+), the S vacancy (4+), the S vacancy (3+), interstitial Se (4+), interstitial Se (3+), interstitial S (2+), interstitial S (4+), interstitial S (+), interstitial S (3+), Se on S (2+), Se on S (+), S on Se (2+) and S on Se (+) are left out, since each doesn't hold that charge here, and takes electrons from the valence band or from distant atoms. Se on S (2−), Se on S (−), S on Se (2−) and S on Se (−) are left out, since each doesn't hold that charge here, and gives electrons to the conduction band or to distant atoms. Whether a defect holds a charge was tested only in PBEsol or r²SCAN, so a state that is left out might be held with the Fermi level between r²SCAN's band edge and HSE06's. The p-type limit lies beyond r²SCAN's own band edge, so such a state could pin the Fermi level sooner. A hole or an electron in a wide orbital that is made of a band's own states is taken to move with that band's edge from r²SCAN to HSE06. The formation energies above include that change, which is 0.50 eV for interstitial Se (2+) and 0.25 eV for interstitial Se (+, spin 1/2)."]}, "run_times": {"this_property": ["Our DFT code, r²SCAN single point, 2 runs (3 atoms): 6 s (128 k-points) and 9 s (486 k-points) on 4 vCPUs (Intel Xeon).", "Our DFT code, r²SCAN single point with band energies, 3 runs (3 atoms, 128 k-points): from 6 s (bands at 27 k-points) to 11 s (bands at 215 k-points) on 4 vCPUs (Intel Xeon), summing to 24 s.", "Our DFT code, HSE06 single point with band energies (3 atoms, 180 k-points, bands at 7 k-points): 59 s on 16 vCPUs (Intel Xeon).", "Our DFT code, r²SCAN single point with band energies (3 atoms, 240 k-points, bands at 4 k-points): 4 s on 4 vCPUs (AMD EPYC).", "Our DFT code, r²SCAN DFPT Γ-point phonons, permittivity and Born charges with their ground state (3 atoms, 180 k-points, further k-points of its own for the field's response): 17 s on 16 vCPUs (Intel Xeon).", "pydefect, finite-size charge corrections, 88 runs: 2 to 4 s each on 4 vCPUs, summing to 3.2 min.", "Its runs, timed or not, include those on the perfect crystal, and any on an element, but not those behind its hull of competing phases."]}}